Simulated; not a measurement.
{"formula": "MgHf2Rh4Zn", "space_group": "R-3m", "property": "relaxed structure and formation energy", "method": {"name": "r²SCAN", "program": "dft", "known_error": "On alloys and other crystals with few anions or none in our tests, it missed measured formation enthalpies by 0.05 eV per atom and volumes by 1.5% on average. Its competing phases and elements may have used any of our builds. Put on one zero, their energies agreed within 0.13 meV per atom in nine of ten, but about one magnetic run in fifty ended in another state."}, "notes": ["A learned potential took the relaxation's first steps, and DFT finished it. No distortion of lower symmetry was looked for, except any that an order of spins or orbitals brings, so the crystal may be unstable against one.", "The values with spin–orbit coupling rest on a further run, with no atom moved. All the others leave it out.", "The hull is built from a list of measured and predicted phases of these elements, in the same method. Most of those were relaxed by a learned potential and then loosely by DFT, which in a few left the potential's cell as it was.", "In our tests the cohesive energies of 22 transition metals missed by 0.4 eV per atom on average, and a compound carries its elements' errors in proportion.", "The states at the Fermi level are averaged over about 0.1 eV.", "A label such as Rh1 counts that element's sites, in the structure's order.", "Our list of phases has no other structure of this formula, so none was compared."], "structure": {"cell": {"a": 4.437, "c": 21.763}, "sites": [["Mg", "3a", 0, 0, 0], ["Hf", "6c", 0, 0, 0.2483], ["Rh", "6c", 0, 0, 0.1252], ["Rh", "6c", 0, 0, 0.3753], ["Zn", "3b", 0, 0, 0.5]], "relaxed_in": "r²SCAN", "before_relaxation": {"source": "a calculated one from the Alexandria database", "space_group": "R-3m", "cell": {"a": 4.468, "c": 21.918}, "sites": [["Mg", "3a", 0, 0, 0], ["Hf", "6c", 0, 0, 0.2484], ["Rh", "6c", 0, 0, 0.1251], ["Rh", "6c", 0, 0, 0.3752], ["Zn", "3b", 0, 0, 0.5]]}}, "values": {"formation_energy_eV_per_atom": -0.9, "energy_above_hull_meV_per_atom": 3, "cohesive_energy_eV_per_atom": 5.61, "band_gap_eV": 0.0, "states_at_fermi_level_per_eV_per_atom": 0.17, "unenhanced_sommerfeld_coefficient_mJ_per_K2_per_mol_of_atoms": 0.41, "density_g_per_cm3": 11.52, "volume_Å3_per_atom": 15.46, "magnetic_order": "none", "formation_energy_with_spin_orbit_eV_per_atom": -0.904, "band_gap_with_spin_orbit_eV": 0.0, "states_at_fermi_level_with_spin_orbit_per_eV_per_atom": 0.16, "dimensions_of_bonding": 3, "is_polar": false, "nearest_neighbours_Å": {"Hf–Rh": 2.68, "Rh–Zn": 2.71, "Mg–Rh": 2.72}, "neighbours": {"Mg": "8 Rh at 2.72 Å and 6 Hf at 3.16 Å", "Hf": "8 Rh at 2.68 to 2.76 Å, 3 Zn at 3.12 Å and 3 Mg at 3.16 Å", "Rh1": "4 Hf (1 at 2.68 and 3 at 2.71 Å), 3 Zn at 2.72 Å, 1 Mg at 2.72 Å and 6 Rh (3 at 3.13 and 3 at 3.14 Å)", "Rh2": "1 Zn at 2.71 Å, 3 Mg at 2.72 Å, 4 Hf (3 at 2.73 and 1 at 2.76 Å) and 6 Rh (3 at 3.14 and 3 at 3.15 Å)", "Zn": "8 Rh (2 at 2.71 and 6 at 2.72 Å) and 6 Hf at 3.12 Å"}, "lowest_mixture_of_other_formulas": [{"formula": "MgHfRh2", "space_group": "Fm-3m", "share_of_atoms": 0.5, "formation_energy_eV_per_atom": -0.906, "structure_is_from": "the Materials Project"}, {"formula": "HfRh2Zn", "space_group": "Fm-3m", "share_of_atoms": 0.5, "formation_energy_eV_per_atom": -0.9, "structure_is_from": "the Materials Project"}], "energy_above_that_mixture_meV_per_atom": 3}, "notes_on_the_results": {"notes": ["The formation energy is relative to hcp Mg, hcp Hf, fcc Rh and hcp Zn.", "No lower state came from starting with parallel spins.", "It has no gap, as the valence and conduction bands overlap, by at least 0.64 eV.", "With spin–orbit coupling it has no gap, as the valence and conduction bands overlap by at least 0.61 eV. Without it there is none, as they overlap by at least 0.64 eV. The two overlaps come from different k-points, so a change in them needn't all be the coupling's."]}, "run_times": {"relaxation_and_ground_state": ["The learned potential PET-MAD, first guess at the structure, which DFT may not use (8 atoms): 10 s on 4 vCPUs (AMD EPYC).", "r²SCAN single point, 5 runs (8 atoms): from 8 s (256 k-points, light settings) to 17 s (864 k-points) on 4 vCPUs (AMD EPYC), summing to 58 s.", "r²SCAN relaxation (8 atoms, 338 k-points, 5 steps): 16 s on 4 vCPUs (AMD EPYC).", "r²SCAN single point with band energies, 2 runs (8 atoms, 392 k-points): 13 s (bands at 14 k-points) and 21 s (bands at 180 k-points) on 4 vCPUs (AMD EPYC).", "r²SCAN single point with band energies (8 atoms, 392 k-points, bands at 663 k-points): 13 s on 16 vCPUs (AMD EPYC).", "r²SCAN single point with density of states (8 atoms, 196 k-points, 1,568-point k-mesh for the density of states): 13 s on 4 vCPUs (AMD EPYC).", "r²SCAN+SOC single point with density of states (8 atoms, 196 k-points, 1,568-point k-mesh for the density of states): 21 s on 16 vCPUs (AMD EPYC).", "r²SCAN+SOC single point with band energies (8 atoms, 196 k-points, bands at 10 k-points): 11 s on 16 vCPUs (AMD EPYC).", "Together these used 21 vCPU-minutes."]}}